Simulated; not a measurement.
{"formula": "TlCu(CO3)(OH)", "space_group": "P6_3/m", "property": "electronic permittivity and Born charges", "method": {"name": "HSE06 perturbation theory, with the ions held, on the structure from r²SCAN+rVV10, in its magnetic order", "program": "dft", "known_error": "In our tests of HSE06 on 15 magnetic insulators, beside four in which it gave no value or didn't finish, the electronic permittivity was typically 6% from the measured one, and no crystal's mean error was much over 10%, except in two compounds of Eu, whose values were 20 and 51% too high, but no tested crystal was molecular or hydrogen-bonded."}, "notes": ["The indices and the reflectance, at normal incidence, hold well below the gap and above the vibrations, and the polarisability is by Clausius and Mossotti's relation. A single permittivity is a mean over directions, and the single index and the reflectance follow from the mean electronic permittivity. The principal indices are listed lowest first, and the birefringence is their spread.", "Tensors have x along a and y in the plane of a and b, and a Born tensor is that of the atom at its site's listed position, with a row for each direction of the field. An element's sites are numbered in the structure's order.", "The structure's stability wasn't tested in HSE06.", "The values leave out spin–orbit coupling.", "The remaining notes are on the crystal's structure and ground state.", "r²SCAN binds monovalent Cu in oxides too weakly against divalent Cu and the metal, by about 0.1 eV for each Cu atom in our test against measurement. So it makes Cu₂O unstable against CuO and Cu, though the real one is stable.", "Without a U, the gap in r²SCAN+rVV10 of a compound with moments on an open d shell can be several times too narrow.", "r²SCAN+rVV10 can choose the wrong magnetic order, or give one to a crystal that really has none."], "caution": "The crystal's structure or ground state is in some doubt; see the notes after the results.", "structure": {"cell": {"a": 10.808, "c": 6.025}, "sites": [["Tl", "6h", 0.1319, 0.2789, 0.25], ["Cu", "6g", 0.5, 0, 0], ["H", "6h", 0.1972, 0.5989, 0.25], ["C", "6h", 0.4296, 0.1948, 0.25], ["O", "6h", 0.1125, 0.5057, 0.25], ["O", "6h", 0.3892, 0.2866, 0.25], ["O", "12i", 0.147, 0.6986, 0.5631]], "relaxed_in": "r²SCAN+rVV10", "starting_structure": "a calculated one from the Materials Project"}, "values": {"electronic_permittivity": 3.47, "refractive_index": 1.86, "principal_refractive_indices": [1.83, 1.83, 1.93], "birefringence": 0.101, "reflectance_below_the_gap": 0.091, "electronic_polarisability_Å3_per_formula_unit": 11.0, "electronic_permittivity_tensor": [[3.35, 0, 0], [0, 3.35, 0], [0, 0, 3.73]], "born_charges_e": [{"site": "Tl", "mean": 1.79, "tensor": [[1.9, -0.24, 0], [-0.26, 1.73, 0], [0, 0, 1.75]]}, {"site": "Cu", "mean": 2.09, "tensor": [[2.33, -0.21, -0.45], [0.02, 1.83, 0.07], [-0.34, -0.15, 2.11]]}, {"site": "H", "mean": 0.36, "tensor": [[0.32, -0.05, 0], [-0.02, 0.34, 0], [0, 0, 0.42]]}, {"site": "C", "mean": 2.44, "tensor": [[1.59, -1.44, 0], [-1.67, 2.0, 0], [0, 0, 3.73]]}, {"site": "O1", "mean": -1.36, "tensor": [[-1.36, 0.49, 0], [0.4, -1.23, 0], [0, 0, -1.48]]}, {"site": "O2", "mean": -1.84, "tensor": [[-2.1, 0.95, 0], [1.02, -2.07, 0], [0, 0, -1.36]]}, {"site": "O3", "mean": -1.74, "tensor": [[-0.82, -0.12, -0.32], [-0.11, -1.82, -0.66], [-0.38, -0.48, -2.59]]}]}, "ground_state": {"method": "r²SCAN+rVV10", "program": "dft", "energy_above_hull_meV_per_atom": 14, "magnetic_order": "ferromagnetic", "kind_of_order_is_decided_in_this_method": false}, "notes_on_the_results": {"notes": ["The remaining notes are on the crystal's structure and ground state.", "The magnetic order is undecided, since the lowest states are too close to rank with confidence."]}, "run_times": {"this_property": ["HSE06 single point (48 atoms, 12 k-points, spin-polarised): 2.7 min on 16 vCPUs (Intel Xeon).", "HSE06 DFPT permittivity and Born charges with their ground state (48 atoms, 12 k-points, further k-points of its own for the field's response, spin-polarised): 35 min on 32 vCPUs (Intel Xeon).", "Together these used 19 vCPU-hours."]}}